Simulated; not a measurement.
{"formula": "Sc4SbAsTe2", "space_group": "P2/m", "property": "Bader charges", "method": {"name": "r²SCAN, with Bader's analysis of the density", "program": "our DFT code", "known_error": "In our tests on over 100 crystals, our DFT code's and VASP's mean charges of an element differed by 0.01 e in the median, and by about 0.3 e at most, in perchlorates, where our DFT code's match a calculation with all the electrons."}, "notes": ["Sites are numbered by element in the order of the structure's list, and are given only where an element's atoms differ by 0.05 e or more.", "A Bader charge is not an oxidation state: in a salt it's usually smaller, and in an alloy it also counts how the atoms share the space.", "Our own script averages the atoms' charges, and gives any maximum of the density on a bond between two like atoms of a non-metal or metalloid to those atoms.", "Electrons between the atoms, as in an electride, count as an atom's unless the density has a maximum there.", "The values leave out spin–orbit coupling."], "structure": {"cell": {"a": 7.087, "b": 4.067, "c": 7.134, "beta": 109.21}, "sites": [["Sc", "2m", 0.2734, 0, 0.7801], ["Sc", "2n", 0.2577, 0.5, 0.2278], ["Sb", "1a", 0, 0, 0], ["As", "1e", 0.5, 0.5, 0], ["Te", "1f", 0, 0.5, 0.5], ["Te", "1g", 0.5, 0, 0.5]], "relaxed_in": "r²SCAN", "starting_structure": "a calculated one from the Alexandria database"}, "values": {"mean_charges_e": {"Sc": 1.59, "Sb": -1.71, "As": -1.92, "Te": -1.36}, "charges_of_unlike_sites_e": {"Te1": -1.33, "Te2": -1.4}, "mean_basin_volumes_Å3": {"Sc": 12.1, "Sb": 37.2, "As": 32.4, "Te": 38.1}}, "ground_state": {"method": "r²SCAN", "program": "our DFT code", "energy_above_hull_meV_per_atom": 48, "magnetic_order": "none"}, "run_times": {"this_property": ["Our DFT code, r²SCAN single point with Bader charges (8 atoms, 432 k-points): 12 s on 16 vCPUs (AMD EPYC)."]}}